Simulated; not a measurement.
{"formula": "MnCu12Ga3", "space_group": "P4/mmm", "property": "magnetic ground state among collinear orders", "method": {"name": "r²SCAN", "program": "dft", "known_error": "On metals of V to Ni other than oxides and halides in our tests, it told rightly whether a magnet has a net moment or is an antiferromagnet in 82 of 96, made strong magnets' net moments 14% too large on average, and gave moments to 13 of 22 that have no magnetic order. Its competing phases and elements may have used any of our builds. Put on one zero, their energies agreed within 0.13 meV per atom in nine of ten, but about one magnetic run in fifty ended in another state."}, "notes": ["The moments are spins alone, and a site's is that within a sphere whose radius is about 0.4 of its atom's shortest bond.", "A label such as Cu1 counts that element's sites, in the structure's order.", "Plain r²SCAN's moments in the antiferromagnetic metals that we tested were about right where the measured ones are large, but 1 to 2 μB too high where those are about 2 μB or less. Plain r²SCAN also gives moments, small or large, to many metals that have no magnetic order."], "caution": "Some of these results are doubtful; see the notes after them.", "structure": {"cell": {"a": 3.671, "c": 14.485}, "sites": [["Mn", "1a", 0, 0, 0], ["Cu", "1c", 0.5, 0.5, 0], ["Cu", "1d", 0.5, 0.5, 0.5], ["Cu", "2h", 0.5, 0.5, 0.2524], ["Cu", "4i", 0, 0.5, 0.1266], ["Cu", "4i", 0, 0.5, 0.3755], ["Ga", "1b", 0, 0, 0.5], ["Ga", "2g", 0, 0, 0.2501]], "relaxed_in": "r²SCAN", "starting_structure": "a calculated one from the Alexandria database"}, "values": {"magnetic_order": "antiferromagnetic", "kind_of_order_is_decided_in_this_method": true, "net_moment_μB_per_formula_unit": 0.0, "site_moments_μB": {"Mn": [3.94, -3.94], "Cu1": [0.11, -0.11], "Cu4": [0.04, -0.04]}, "list_of_orders": [{"order": "spins opposed in half of the Mn–Mn pairs at 3.68 Å and all at 14.43 Å", "energy_meV_per_magnetic_atom": -27}, {"order": "the ground state's order (spins opposed in none of the Mn–Mn pairs at 3.68 Å and all at 14.43 Å)", "energy_meV_per_magnetic_atom": -22}, {"order": "spins opposed in half of the Mn–Mn pairs at 3.68 Å and none at 14.43 Å", "energy_meV_per_magnetic_atom": -18.9}, {"order": "parallel spins", "energy_meV_per_magnetic_atom": 0}, {"order": "spins opposed in all of the Mn–Mn pairs at 3.68 Å and all at 14.43 Å", "energy_meV_per_magnetic_atom": 24}]}, "ground_state": {"method": "r²SCAN", "program": "dft", "energy_above_hull_meV_per_atom": 29}, "notes_on_the_results": {"notes": ["By their coarse meshes of k-points, the list's energies can be several meV off.", "Spins are parallel out to 13.24 Å, and opposed in all of the Mn–Mn pairs at 14.49 Å and in none at 14.69 Å. The spins form alternating (001) layers, 14.5 Å apart.", "This is the lowest state found from six collinear starts. The list's distances and energies, per Mn, are from rougher runs with fewer k-points, on the structure relaxed from parallel spins. With the two compared states relaxed and with the full k-points, this state lies 22 meV per Mn below parallel spins. The order that is lowest in the list ends 1.5 meV per Mn above this one. The list leaves out further states, from +33 up."]}}